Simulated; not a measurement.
{"formula": "ScVO4", "space_group": "I4_1/amd", "property": "point defect", "of": {"defect": "Sc on V's site"}, "method": {"name": "r²SCAN supercell at one k-point, searched from several starting structures in PBEsol, corrected for its size, and set against HSE06's band edges, with the energies of the states that are stable or nearly so from a larger supercell of 192 atoms", "program": "VASP 6.6.1, with our DFT code for the band edges and the permittivity, and pydefect 0.10.1 for the correction", "known_error": "This sort of defect wasn't checked systematically, but donors' levels deeper than 0.1 eV were 0.4 eV from measured ones on average, and anion vacancies' 0.6 eV; formation energies were 0.5 eV off for Schottky and Frenkel pairs, nearly all in halides, and a like calculation of neutral oxygen vacancies was 0.8 eV off; those tests had no larger supercell."}, "notes": ["Charges from +4 to −2 were calculated, in a supercell of 72 atoms whose images lie 9.6 Å apart. There, at one mean-value k-point, away from Γ, VASP relaxed 28 defect structures with PBEsol, and then, with r²SCAN, the best at each charge that the defect held. A relaxation stops, often at its first step in the second functional, once it is predicted to gain under 4 meV more in the first or 8 meV in the second, and that gain is counted. One that runs out of steps may have up to 50 meV left. The size correction (after Kumagai and Oba) uses a static permittivity of 13 to 28 by axis.", "The remaining notes are on the crystal's structure and ground state.", "In our tests on thirteen oxides of pentavalent V, the gap in r²SCAN was from 13% narrower than the measured one to 30% wider, and more often wider."], "caution": "Some of these results are doubtful; see the notes after them.", "structure": {"origin_choice": 2, "cell": {"a": 6.781, "c": 6.116}, "sites": [["Sc", "4a", 0, 0.75, 0.125], ["V", "4b", 0, 0.25, 0.375], ["O", "16h", 0, 0.0571, 0.197]], "relaxed_in": "r²SCAN", "starting_structure": "a measured one from the Crystallography Open Database"}, "values": {"host_band_gap_eV": 4.16, "stable_charges": null, "transition_levels": [{"charges": "+4/+3", "above_valence_band_eV": 0.07, "below_conduction_band_eV": 4.1}, {"charges": "+3/+1", "above_valence_band_eV": 1.2, "below_conduction_band_eV": 2.97}, {"charges": "+1/0", "above_valence_band_eV": null, "below_conduction_band_eV": null}, {"charges": "0/-2", "above_valence_band_eV": null, "below_conduction_band_eV": null}], "formation_energy_with_fermi_level_at_valence_band_top_eV": {"+4": 0.49, "+3": 0.56, "+2": 1.84, "+1": 2.95, "0": null, "-2": 8.27}, "formation_energy_with_fermi_level_in_mid_gap_eV": null, "growth_for_these_energies": {"favours_the_defect": "most", "chemical_potentials_from_elements_at_0_K_eV": {"Sc": -7.99, "V": -6.43}, "in_equilibrium_with": ["O₂ gas at 1000 K and 1 bar", "solid Sc₂O₃ from the Materials Project"]}, "opposite_growth": {"chemical_potentials_from_elements_at_0_K_eV": {"Sc": -7.05, "V": -3.98}, "in_equilibrium_with": ["solid V₉O₁₇", "solid V₆O₁₃ from the Materials Project"], "adds_to_formation_energy_eV": 1.51}, "unpaired_electrons": {"+4": 0, "+3": 1, "+1": 1, "0": 0, "-2": 0}}, "ground_state": {"method": "r²SCAN", "program": "our DFT code", "energy_above_hull_meV_per_atom": 0, "magnetic_order": "none"}, "notes_on_the_results": {"notes": ["Aligned by the mean electrostatic potential, HSE06's valence-band top lies 0.65 eV below r²SCAN's, and its conduction-band bottom 0.53 eV above r²SCAN's, whose gap is 2.99 eV with the supercell's settings. Unless it is said below, a deep level stays put while those edges move, so its depth changes by that edge's shift.", "With r²SCAN, VASP also relaxed the states that are stable or nearly so in a larger supercell, of 192 atoms whose images lie 13.6 Å apart, and corrected them likewise. That changed their energies by +0.55 eV at +4, +0.14 eV at +3, +0.06 eV at +2, +0.06 eV at +1, −0.23 eV at 0, −0.04 eV at −1, −0.07 eV at −1 with the hole trapped and +0.04 eV at −2. The results include those changes, while the structures, the relaxation that follows a capture and any other state's energy are the first cell's. Counting from the valence-band top, the first cell alone gave (+4/+3) at 0.47 eV; (+3/+1) at 1.24 eV; (+1/−2) at 1.78 eV. Not all of that is settled. A still larger cell might move (+4/+3) by up to as much again, either way.", "The level (+3/+1) takes more than one electron at once, but there the charge +2 lies 0.09 eV higher, so near that a negative U isn't shown.", "At a charge of −2, it has 4 O at 1.91 Å, where V had 4 O at 1.70 Å. At a charge of +1, with one unpaired electron and 91% of the atoms' spin on two O, it has 6 O at 1.93 to 2.29 Å, where V had 4 O at 1.70 Å (of which 1 O is now 2.77 Å away), and lies 1.5 Å off the site, and one O atom has moved 1.5 Å off its site. At a charge of +3, with one unpaired electron and 78% of the atoms' spin on two O, it has 5 O at 1.87 to 2.18 Å, where V had 4 O at 1.70 Å (of which 2 O are now 2.66 to 2.87 Å away), and lies 1.8 Å off the site, and one O atom has moved 1.5 Å off its site. At a charge of +4, it has 7 O at 2.08 to 2.18 Å, where V had 4 O at 1.70 Å, and lies 1.6 Å off the site, and 2 O atoms have moved 1.2 to 1.6 Å off their sites.", "At a charge of +2 it or the atoms near it can rearrange, but the best such structure that was found misses being stable by 0.09 eV where it comes nearest: it has 7 O at 1.89 to 2.24 Å, where V had 4 O at 1.70 Å, and lies 1.5 Å off the site, and one O atom has moved 1.3 Å towards the defect's site.", "The following capture's numbers are only for information, and aren't settled, since the energy of one of its two charges isn't. At a charge of 0 the defect can capture a hole from the valence-band top, which frees 2.09 eV. The atoms then rearrange, by 21.2 amu^½ Å in mass-weighted distance, and give 1.76 eV to phonons, so the emission peaks at 0.33 eV. Of that relaxation, 0.29 eV is the correction for the cell's size, mostly for the ions' polarisation beyond it. The motion and its forces are only those within the cell. An atom moves by 1.5 Å or more, so that distance is too long if a like site lies nearer. By the forces that set off that motion, the phonons' mean energy is 36 meV, and so the Huang–Rhys factor is 49. That makes the band 0.59 eV wide at half its height in the cold, and 0.76 eV at 300 K. The two states' parabolas cross 0.02 eV up, which is the classical barrier to capture without light. Any error in HSE06's gap passes into these energies. This capture is at the level (+1/0), 2.09 eV above the valence-band top and 2.07 eV below the conduction-band bottom. That isn't among the levels above, since the state at a charge of 0 misses being stable by 0.32 eV where it comes nearest. In that state, it has 5 O at 1.91 to 2.32 Å, where V had 4 O at 1.70 Å, and lies 1.0 Å off the site, and one O atom has moved 1.7 Å off its site.", "Where Sc has a partly filled d or f shell, its levels are less sure, since r²SCAN misplaces such a shell. That near the valence-band top, and at so high a charge, (+4/+3) may not lie in the gap at all, given the error of the correction for the cell's size.", "The closed shell at a charge of 0 came out unstable beside a stable open one, from whose structure it wasn't started. So a lower form or spin of it may have been missed, and its energy and levels aren't settled. That charge may be the lowest in mid-gap, so the energy there isn't settled.", "These numbers aren't settled, and are only for information. The charges that came out stable are +4, +3, +1 and −2. With the Fermi level at the valence-band top, the formation energy came out at 5.04 eV at a charge of 0. Counted from the valence-band top, the runs put the level (+1/−2) at 1.77 eV. In mid-gap the formation energy came out at 4.11 eV.", "With the Fermi level at the valence-band top, the formation energy is 6.77 eV at a charge of −1. By these runs that charge is never stable.", "O₂ is taken as no richer than at 1000 K and 1 bar, and all else is at 0 K. With the Fermi level less than 0.03 eV below the conduction-band bottom its energy is below zero, so it would form until it had pushed the Fermi level back.", "The size correction reaches 1.5 eV in the first supercell, so the energy at a charge of +4 is less sure. The level (+4/+3) lies inside r²SCAN's own valence band, and would leave the gap if it moved with that edge to HSE06's. This Sc has no valence electron left to give once the defect's charge is −2, so at +4 the further holes are on the host's atoms, some of which may have formed a new bond. Only the nearest neighbours are listed, so longer bonds may be left out. In such a compound of V, HSE06's gap may be too wide as well as too narrow, and the levels' depths err with it. The edges' error also passes into the formation energies of charged states, and of those with a shallow or localised carrier."]}, "run_times": {"this_property": ["Our DFT code, r²SCAN single point (12 atoms, 4×4×4 k-mesh): 4 s on 4 vCPUs (Intel Xeon).", "Our DFT code, HSE06 single point (12 atoms, 32 k-points): 7 s on 16 vCPUs (AMD EPYC).", "Our DFT code, r²SCAN single point with band energies (12 atoms, 5×5×5 k-mesh, bands at 4 k-points): 4 s on 4 vCPUs (Intel Xeon).", "Our DFT code, r²SCAN DFPT Γ-point phonons, permittivity and Born charges with their ground state (12 atoms, 4×4×4 k-mesh, further k-points of its own for the field's response): 4 s on one H100 GPU.", "pydefect, finite-size charge corrections, 45 runs: 2 to 7 s each on 4 vCPUs, summing to 2.0 min.", "Its runs, timed or not, include those on the perfect crystal, and any on an element, but not those behind its hull of competing phases."]}}